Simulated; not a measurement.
{"formula": "HgI2", "space_group": "P4_2/nmc", "property": "Seebeck coefficient against doping and temperature", "of": {"carriers": "holes"}, "method": {"name": "Boltzmann equation at a constant relaxation time, on HSE06's bands with spin–orbit coupling, as our own script fitted them to its levels and r²SCAN's", "program": "The DFT code and BoltzTraP2 26.3.1", "known_error": "In our only tests with gaps over 1 eV in r²SCAN, on three oxides and TiCoSb, whose gaps reach 2.2 eV, it fell short of all 14 measured coefficients, typically by a third. Our checks add no k-points between the lines that a note describes, so a value can occasionally be off by several times what they show, above all where many bands cross near an edge, as in a supercell."}, "notes": ["Each mass is that of one parabolic band with as many holes and the same conductivity or Seebeck coefficient.", "The values without an axis are for grains of all orientations side by side.", "While one sign of carrier conducts, the coefficient depends on how the relaxation time changes with energy, and not on its length. The second set of values has scattering in proportion to the density of states, which in doped crystals missed measurements by more, nearly always falling short, and sometimes had the wrong sign.", "Doping only moves the Fermi level in the static crystal's bands, which is crude at 10²¹ per cm³. Phonon drag and polarons are left out, and whether the crystal can be so doped or so heated isn't calculated.", "The remaining notes are on the crystal's structure and ground state.", "The gap of a halide in r²SCAN+rVV10 is typically 25 to 35% too narrow, by our tests.", "With spin–orbit coupling a gap in r²SCAN+rVV10 is usually too narrow, so it needn't be nearer the real one than the gap without."], "values": {"net_doping_per_cm3": [1e+18, 1e+19, 1e+20, 1e+21], "seebeck_coefficient_microvolt_per_K": {"300 K": [409, 224, 100, 51], "600 K": [553, 359, 192, 93], "900 K": [645, 448, 264, 127]}, "seebeck_coefficient_with_scattering_by_density_of_states_microvolt_per_K": {"300 K": [331, 143, 15, 40], "600 K": [445, 250, 81, 44], "900 K": [524, 327, 146, 54]}, "seebeck_coefficient_by_axis_microvolt_per_K": {"a": {"300 K": [404, 218, 97, 51], "600 K": [552, 359, 196, 92], "900 K": [648, 451, 268, 127]}, "c": {"300 K": [431, 245, 109, 52], "600 K": [555, 359, 181, 96], "900 K": [634, 437, 250, 126]}}, "conductivity_over_relaxation_time_1e18_per_ohm_m_s": {"300 K": [0.046, 0.43, 2.9, 15], "600 K": [0.029, 0.28, 2.4, 15], "900 K": [0.022, 0.21, 2.0, 15]}, "conductivity_over_relaxation_time_by_axis_1e18_per_ohm_m_s": {"a": {"300 K": [0.055, 0.51, 3.3, 19], "600 K": [0.033, 0.32, 2.7, 19], "900 K": [0.025, 0.25, 2.3, 18]}, "c": {"300 K": [0.028, 0.27, 2.3, 6.2], "600 K": [0.02, 0.2, 1.7, 8.3], "900 K": [0.014, 0.14, 1.3, 8.8]}}, "undoped_seebeck_coefficient_microvolt_per_K": {"900 K": -668}, "undoped_seebeck_coefficient_with_scattering_by_density_of_states_microvolt_per_K": {"900 K": -947}, "undoped_seebeck_coefficient_by_axis_microvolt_per_K": {"a": {"900 K": -634}, "c": {"900 K": -754}}, "undoped_conductivity_over_relaxation_time_1e18_per_ohm_m_s": {"900 K": 8.2e-05}, "undoped_conductivity_over_relaxation_time_by_axis_1e18_per_ohm_m_s": {"a": {"900 K": 8.9e-05}, "c": {"900 K": 7e-05}}, "undoped_carriers_of_each_sign_per_cm3": {"900 K": 670000000000000.0}, "fermi_level_below_the_valence_band_top_eV": {"300 K": [-0.06, 0.01, 0.1, 0.28], "600 K": [-0.2, -0.07, 0.06, 0.27], "900 K": [-0.37, -0.19, 0.0, 0.25]}, "conductivity_mass_in_electron_masses": {"300 K": [0.61, 0.66, 0.96, 1.9], "600 K": [0.98, 1.0, 1.2, 1.9], "900 K": [1.3, 1.3, 1.4, 1.9]}, "seebeck_mass_in_electron_masses": {"300 K": [0.52, 0.55, 0.78, 1.7], "600 K": [0.79, 0.81, 0.97, 1.6], "900 K": [1.1, 1.1, 1.2, 1.6]}, "highest_power_factor_over_relaxation_time_1e10_W_per_m_K2_s": {"300 K": 3.8, "600 K": 13, "900 K": 24}, "doping_at_that_power_factor_per_cm3": {"300 K": 1e+21, "600 K": 1e+21, "900 K": 1e+21}, "seebeck_coefficient_at_that_power_factor_microvolt_per_K": {"300 K": 51, "600 K": 93, "900 K": 127}, "with_a_coefficient_of_at_least_100_microvolt_per_K": {"highest_power_factor_over_relaxation_time_1e10_W_per_m_K2_s": {"300 K": 3.0, "600 K": 13}, "doping_at_that_power_factor_per_cm3": {"300 K": 1e+20, "600 K": 8e+20}, "seebeck_coefficient_at_that_power_factor_microvolt_per_K": {"300 K": 100, "600 K": 100}}, "gap_of_these_bands_eV": 1.72}, "structure": {"origin_choice": 2, "cell": {"a": 4.4, "c": 12.466}, "sites": [["Hg", "2a", 0.75, 0.25, 0.75], ["I", "4d", 0.25, 0.25, 0.1085]], "relaxed_in": "r²SCAN+rVV10", "starting_structure": "a measured one from the Crystallography Open Database"}, "ground_state": {"method": "r²SCAN+rVV10", "program": "dft", "energy_above_hull_meV_per_atom": 0, "magnetic_order": "none"}, "notes_on_the_results": {"notes": ["The bands are r²SCAN's, corrected by a fit to HSE06's own levels at 38 k-points. Near the edges the fit misses a point that is left out of it by about 2 meV, on average.", "The bands have a gap of 1.72 eV, against a gap of 1.20 eV in r²SCAN with spin–orbit coupling.", "The sums count the calculated bands' states within 1.2 eV of the band edges, with BoltzTraP2's limit on the Fermi function's argument (fd._FD_XMAX) set to 60. For the second set, our script finds the mean squared velocity at each energy in bins of 0.005 meV, on up to eight randomly shifted k-meshes.", "BoltzTraP2 interpolated the bands from 279 k-points that symmetry leaves distinct, and misses further points near the edges by about 1 meV. The crystal's lattice planes lie up to 12.5 Å apart, so each k-point near a band edge was put on a line of 16 across the zone, at right angles to those planes. As a check, the sums were repeated with lines of half as many, and with a Fourier series that is smoother from one line to the next, each time with other random shifts. That changes the given tables of Seebeck coefficients and conductivities by 4% or less, with a coefficient's size taken as at least 86 μV/K and at most 500.", "The undoped values hang on the gap, and the coefficient above all on the assumption that electrons and holes have the same relaxation time. At 900 K they hold only for a perfect crystal, since a real one's defects can outnumber so few carriers. At 300 and 600 K so few carriers cross the gap that they aren't given.", "The highest power factor is sought among the dopings of 10¹⁷ to 10²¹ per cm³ that give the coefficient the carriers' own sign, and leave the Fermi level within 0.5 eV of the gap. At 300, 600 and 900 K it is still rising at one of those limits. At 300 and 600 K its coefficient is under 100 μV/K in size, so the carriers' own conduction of heat would leave a poor thermoelectric."]}, "run_times": {"this_property": ["r²SCAN single point, 2 runs (6 atoms): 6 s (36 k-points) and 10 s (144 k-points) on 4 vCPUs (AMD EPYC).", "r²SCAN single point with band energies, 2 runs (6 atoms, 36 k-points): 7 s (bands at 3 k-points) and 10 s (bands at 40 k-points) on 4 vCPUs (AMD EPYC).", "r²SCAN+SOC single point with band energies, 2 runs (6 atoms, 36 k-points): 10 s (bands at 26 k-points) and 12 s (bands at 49 k-points) on 16 vCPUs (AMD EPYC).", "r²SCAN+SOC single point with band energies, 3 runs (6 atoms, 36 k-points): from 12 s (bands at 3 k-points) to 20 s (bands at 19 k-points) on 4 vCPUs (AMD EPYC), summing to 49 s.", "Gaussian-process model of a hybrid's correction to the bands, 3 runs: 1 s each on 4 vCPUs (AMD EPYC), summing to 3 s.", "HSE06+SOC single point with band energies, 2 runs (6 atoms, 16 k-points, light settings): 88 s (bands at 18 k-points) and 89 s (bands at 14 k-points) on 16 vCPUs.", "r²SCAN+SOC single point with band energies, 2 runs (6 atoms, 36 k-points, bands at 106 k-points): 21 to 23 s each on 16 vCPUs (Intel Xeon).", "BoltzTraP2, band interpolation and Boltzmann transport, 3 runs (6 atoms, 7 bands): from 23 s to 32 s (both of those: 279 irreducible k-points) on 4 vCPUs (AMD EPYC), summing to 85 s.", "Together these used 76 vCPU-minutes."]}}